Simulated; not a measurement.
{"formula": "Ni3P", "space_group": "I-4", "property": "relaxed structure and ground state", "method": {"name": "PBEsol", "program": "VASP 6.6.1", "in_general": "The crystal is relaxed with density functional theory in VASP, a plane-wave PAW code, using PBEsol, a GGA functional, with spin. DFT starts from a learned potential's guess (PET-MAD or PET-OMat) where that lies near the starting structure, and from the starting structure too where the guess goes far. A few collinear magnetic orders are tried wherever a moment survives, and the relaxation keeps the starting symmetry unless such an order lowers it. All this is at 0 K, for perfectly ordered crystals, without zero-point energy, spin–orbit coupling, a Hubbard U or long-range dispersion forces. VASP gives the energies, forces and stresses, and our own optimiser moves the atoms and the cell, with the stress corrected for the finite cutoff."}, "structure": {"cell": {"a": 8.844, "c": 4.319}, "sites": [["Ni", "8g", 0.0325, 0.1344, 0.2263], ["Ni", "8g", 0.0768, 0.612, 0.0088], ["Ni", "8g", 0.1685, 0.7205, 0.4953], ["P", "8g", 0.0482, 0.2146, 0.73]], "relaxed_in": "PBEsol", "starting_structure": "a measured one from the Crystallography Open Database", "before_relaxation": {"space_group": "I-4", "cell": {"a": 8.95, "c": 4.385}, "sites": [["Ni", "8g", 0.031, 0.1349, 0.222], ["Ni", "8g", 0.0783, 0.6132, 0.002], ["Ni", "8g", 0.1677, 0.7201, 0.5], ["P", "8g", 0.0458, 0.2131, 0.73]]}}, "values": {"volume_Å3_per_atom": 10.56, "density_g_per_cm3": 8.14, "formation_energy_eV_per_atom": -0.512, "band_gap_eV": 0.0, "magnetic_order": "none"}, "measured": ["Measured at an unlisted temperature: a = 8.950 Å and c = 4.385 Å (Skála and Drábek, Mineralogical Magazine, 2003; COD 9011823). The relaxed volume is 3.8% smaller. In the measured cell, the relaxed fractional coordinates put every atom within 0.04 Å of its measured place."], "notes_on_the_results": {"notes": ["Relaxed Ni₃P: space group I-4, 16 atoms in the primitive cell, 10.56 Å³ per atom, 8.14 g/cm³", "Neighbours: Ni1 has 4 P (1 at 2.26, 2 at 2.29 and 1 at 2.32 Å) and 7 Ni at 2.45 to 2.62 Å. Ni2 has 2 P at 2.19 and 2.24 Å and 12 Ni at 2.40 to 2.89 Å. Ni3 has 3 P (1 at 2.19, 1 at 2.24 and 1 at 2.30 Å) and 10 Ni at 2.45 to 2.79 Å. P has 9 Ni at 2.19 to 2.32 Å.", "Formation energy: −0.512 eV per atom, from ferromagnetic fcc Ni (space group Fm-3m) and black P (space group Cmce; measured enthalpies start from red P or else from white P, which lies higher).", "Magnetism: no moments. No lower state came from starting with parallel spins.", "Band gap (PBEsol): none, so it is a metal. The density of states at the Fermi level, averaged over about 0.1 eV, is 0.55 per eV per atom."]}, "run_times": {"this_calculation": ["VASP, PBEsol single point, 4 runs (16 atoms): from 60 s (24 k-points, spin-polarised, light settings) to 2.1 min (160 k-points, spin-polarised, light settings) on 32 vCPUs, summing to 6.0 min.", "The learned potential PET-OMat, finite-difference Hessian to precondition DFT's relaxation (16 atoms): 10 s on 4 vCPUs (AMD EPYC).", "VASP, PBEsol relaxation (16 atoms, 160 k-points, 3 steps): 3.1 min on 32 vCPUs (Intel Xeon).", "VASP, PBEsol single point with band energies (16 atoms, 320 k-points, bands at 101 k-points): 3.8 min on 32 vCPUs (Intel Xeon).", "Together these used 6.9 vCPU-hours."]}}